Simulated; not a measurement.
{"formula": "CaICl", "space_group": "C2/m", "property": "refractive index and optical absorption", "method": {"name": "r²SCAN+rVV10 by independent particles, moved to HSE06's gap, without excitons, local fields, phonons or spin–orbit coupling", "program": "dft", "known_error": "In our tests on 54 crystals with direct gaps over 1.2 eV, it missed the refractive index measured below the gap by 3% on average, while Abbe numbers were about a quarter too high, and absorption near the edge was often only half the measured."}, "notes": ["Local fields would lower the index and the absorption most for light polarised perpendicular to its layers. In our tests on four layered semiconductors, that index less the one within the layers was 0.2 to 0.6 too high, so a large birefringence may be half the real one, and a small one many times too small or of the wrong sign. If p, d or f levels of I form a band edge, spin–orbit coupling mixes them, which can brighten a weak or forbidden transition, though not one that parity forbids, and can shrink the spread between polarisations.", "The onsets rest on HSE06's gap, which is too narrow in such halides, and leave out excitons, which lower a real edge and so take back part of that error. In our tests on five, that gap lay from 1.5 eV under the measured edge of absorption to 0.3 above it.", "Coordinates of k are in the reciprocal axes of the conventional cell.", "The remaining notes are on the crystal's structure and ground state.", "The gap of a halide in r²SCAN+rVV10 is typically 25 to 35% too narrow, by our tests.", "With spin–orbit coupling a gap in r²SCAN+rVV10 is usually too narrow, so it needn't be nearer the real one than the gap without."], "caution": "Some of these results are doubtful; see the notes after them.", "structure": {"cell": {"a": 13.875, "b": 4.314, "c": 7.322, "beta": 110.64}, "sites": [["Ca", "4i", 0.2473, 0, 0.2606], ["I", "4i", 0.1083, 0, 0.8204], ["Cl", "4i", 0.3514, 0, 0.6546]], "relaxed_in": "r²SCAN+rVV10", "starting_structure": "a calculated one from the Alexandria database"}, "values": {"refractive_index_at_long_wavelengths": 1.81, "electronic_permittivity": 3.28, "refractive_index_at_589_nm": 1.85, "refractive_index_at_589_nm_by_polarisation": {"nearly perpendicular to the bc plane": 1.84, "at 9° from c": 1.85, "along b": 1.86}, "birefringence_at_long_wavelengths": 0.025, "birefringence_at_589_nm": 0.028, "abbe_number": 31, "onset_of_direct_absorption_at_1_per_μm_eV": 5.61, "onset_above_band_gap_eV": 0.34, "onset_of_direct_absorption_at_10_per_μm_eV": 5.79, "direct_absorption_at_589_nm_per_μm": 0, "efficiency_of_an_ideal_solar_cell_0.5_μm_thick_by_direct_absorption_percent": 0.0}, "ground_state": {"method": "r²SCAN+rVV10", "program": "dft", "energy_above_hull_meV_per_atom": 21, "magnetic_order": "none"}, "notes_on_the_results": {"notes": ["Every transition is moved up by 0.73 eV, which makes the least direct gap 5.27 eV, as in HSE06. That is also its band gap.", "The transition across r²SCAN+rVV10's least direct gap, at the zone-boundary point k = (1, 0, 0), is forbidden or nearly so: its Kane energy 2|p|²/m is under 0.01 eV. The first transition at that point whose mean Kane energy is 1 eV or more lies 0.36 eV higher.", "Direct absorption that is under 1 per μm, but can still matter in a thick piece, begins at the least direct gap of 5.27 eV.", "Some polarisation reaches 1 per μm at 5.55 eV, and at 5.90 eV all of them do, a spread of 0.36 eV. The first polarisation lies along b and the last along c, 90° apart.", "Up to 12 eV, the mean ε₂, smoothed by 0.1 eV, has peaks of 4.0 at 6.7 eV and 6.0 at 8.3 eV.", "Spin–orbit coupling, which is left out, narrows the least direct gap by 0.16 eV, and may move the onsets by as much.", "The remaining notes are on the crystal's structure and ground state.", "The crystal's relaxation began in space group P-1 with 6 atoms in the primitive cell, and ended within 0.03 Å of the higher symmetry of space group C2/m."]}, "run_times": {"this_property": ["HSE06 single point with band energies (6 atoms, 36 k-points, bands at 5 k-points): 11 s on 16 vCPUs (AMD EPYC).", "r²SCAN+rVV10 single point with independent-particle optics (6 atoms, 80 k-points, 80 bands, k·p interpolation between the k-points): 38 s on 4 vCPUs (Intel Xeon).", "r²SCAN+rVV10 single point with independent-particle optics (6 atoms, 80 k-points, 1 k-point for the optics, 30 empty bands): 30 s on 4 vCPUs (Intel Xeon).", "Together these used 7.5 vCPU-minutes."]}}